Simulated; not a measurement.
{"formula": "TlFeC3O4N", "space_group": "P2_13", "property": "Mössbauer parameters", "of": {"nucleus": "57Fe"}, "method": {"name": "r²SCAN", "program": "dft", "known_error": "In our tests its isomer shifts missed 37 measured ones by 0.07 mm/s on average, and its splittings were typically a quarter off, but far more in FeSi, FeP and FeSe and where d orbitals are nearly degenerate."}, "notes": ["The parameters are for atoms at rest. Velocities are for the γ ray of 14.41 keV. The splitting has the sign of eQVzz, for the excited level's tabulated quadrupole moment Q of +160 mb (Stone, IAEA, INDC(NDS)-0833, 2021).", "The isomer shift is against α-iron, at room temperature, from the density at the nucleus by a straight line that is fitted to the measured shifts of 37 sites.", "Spin–orbit coupling is left out, which can move the gradients at and beside Tl. In our tests it moved some heavy elements' by next to nothing, and Bi's in Bi₂Se₃ by over half.", "The remaining notes are on the crystal's structure and ground state.", "The gap in r²SCAN is typically 20 to 30% too narrow, by our tests.", "With spin–orbit coupling a gap in r²SCAN is usually too narrow, so it needn't be nearer the real one than the gap without."], "caution": "The crystal's structure or ground state is in some doubt; see the notes after the results.", "values": {"sites": {"Fe": {"isomer_shift_mm_per_s": -0.35, "quadrupole_splitting_mm_per_s": 0.22, "Vzz_1e21_V_per_m2": 1.31, "asymmetry": 0, "Vzz_axis": "along ⟨111⟩ (towards a neighbouring N)"}}}, "structure": {"cell": {"a": 8.855}, "sites": [["Tl", "4a", 0.0615, 0.0615, 0.0615], ["Fe", "4a", 0.557, 0.557, 0.557], ["C", "12b", 0.0613, 0.9115, 0.6396], ["O", "4a", 0.7412, 0.7412, 0.7412], ["O", "12b", 0.0688, 0.8895, 0.7681], ["N", "4a", 0.6642, 0.6642, 0.6642]], "relaxed_in": "r²SCAN", "starting_structure": "a measured one from the Crystallography Open Database"}, "ground_state": {"method": "r²SCAN", "program": "dft", "energy_above_hull_meV_per_atom": 450, "magnetic_order": "none"}, "notes_on_the_results": {"notes": ["By Löwdin's projections, Fe's d orbitals hold 6.84 electrons, and dxy + dx²−y² − (dxz + dyz)/2 − dz² is +0.25, with z along the axis of Vzz. These counts move charge from anions to cations, so they compare only between sites with like neighbours, and to about 0.03 electron. A positive imbalance makes Vzz more positive, but uneven p orbitals, which aren't counted, often outweigh it.", "The remaining notes are on the crystal's structure and ground state.", "The ground state's band edges weren't searched for again with spin–orbit coupling, so its gap with that may be too wide."]}, "run_times": {"this_property": ["r²SCAN single point with electric field gradients (40 atoms, 54 k-points): 8 s on 16 vCPUs (AMD EPYC).", "r²SCAN single point (40 atoms, 54 k-points): 16 s on 16 vCPUs (Intel Xeon).", "Together these used 6.4 vCPU-minutes."]}}